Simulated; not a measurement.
{"formula": "Mo5Si3", "space_group": "P6_3/mcm", "property": "plasma frequency and Fermi velocity", "method": {"name": "r²SCAN", "program": "The DFT code and BoltzTraP2 26.3.1", "known_error": "In our tests on 28 metals, its plasma frequencies missed the measured ones by 13% in the median and were mostly too high, most of all in the magnets Fe and FeSn, at 1.7 and 2.6 times the measured."}, "notes": ["BoltzTraP2 interpolated the bands from 518 irreducible k-points. The sums over the Fermi surface are at 300 K, without spin–orbit coupling. The plasma frequency is Drude's, unscreened. All electrons are taken to have one mean free path λ, which isn't calculated. Correlations that make electrons heavier are left out.", "The remaining notes are on the crystal's structure and ground state.", "A real form can lie above another if it is made at high pressure or temperature. DFT can also misrank two forms, as r²SCAN puts rutile above anatase, and hcp Co above bcc."], "structure": {"cell": {"a": 7.268, "c": 5.035}, "sites": [["Mo", "4d", "1/3", "2/3", 0], ["Mo", "6g", 0.2405, 0, 0.25], ["Si", "6g", 0.6058, 0, 0.25]], "relaxed_in": "r²SCAN", "starting_structure": "a calculated one from the Alexandria database"}, "values": {"plasma_frequency_eV": 3.25, "rms_fermi_velocity_1e5_m_per_s": 2.72, "resistivity_times_mean_free_path_1e-16_ohm_m2": 13.4, "lowest_plasma_frequency_eV": 2.85, "highest_plasma_frequency_eV": 3.94, "resistivity_times_mean_free_path_along_best_axis_1e-16_ohm_m2": 9.91, "resistivity_times_mean_free_path_along_worst_axis_1e-16_ohm_m2": 16.4}, "ground_state": {"method": "r²SCAN", "program": "dft", "energy_above_hull_meV_per_atom": 101, "magnetic_order": "none"}, "notes_on_the_results": {"notes": ["The plasma frequency is 2.85 eV in the ab plane and 3.94 along c, with a root mean square of 3.25. On their own k-mesh, these sums have 0.79 states per eV and atom at the Fermi level.", "The resistivity times λ is 16.4 × 10⁻¹⁶ Ω m² in the ab plane and 9.91 along c, with a harmonic mean of 13.4.", "The remaining notes are on the crystal's structure and ground state.", "The crystal lies 101 meV per atom above another structure of this formula, a measured one (COD 1537674) in space group I4/mcm."]}, "run_times": {"this_property": ["r²SCAN single point with band energies, 7 runs (16 atoms, 288 k-points): from 8 s (bands at 40 k-points) to 36 s (bands at 518 k-points) on 16 vCPUs, summing to 2.1 min.", "BoltzTraP2, band interpolation and Boltzmann transport, 4 runs (16 atoms, 13 bands): from 4 s (40 irreducible k-points) to 8 s (518 irreducible k-points) on 4 vCPUs (AMD EPYC), summing to 22 s.", "Together these used 36 vCPU-minutes."]}}